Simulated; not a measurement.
{"formula": "ScNbMo14", "space_group": "Cmmm", "property": "relaxed structure and formation energy", "method": {"name": "r²SCAN", "program": "dft", "known_error": "On alloys and other crystals with few anions or none in our tests, it missed measured formation enthalpies by 0.05 eV per atom and volumes by 1.5% on average. Its competing phases and elements may have used any of our builds. Put on one zero, their energies agreed within 0.13 meV per atom in nine of ten, but about one magnetic run in fifty ended in another state."}, "notes": ["A learned potential took the relaxation's first steps, and DFT finished it. No distortion of lower symmetry was looked for, except any that an order of spins or orbitals brings, so the crystal may be unstable against one.", "The hull is built from a list of measured and predicted phases of these elements, in the same method. Most of those were relaxed by a learned potential and then loosely by DFT, which in a few left the potential's cell as it was.", "In our tests the cohesive energies of 22 transition metals missed by 0.4 eV per atom on average, and a compound carries its elements' errors in proportion.", "The states at the Fermi level are averaged over about 0.1 eV.", "A label such as Mo1 counts that element's sites, in the structure's order.", "Our list of phases has no other structure of this formula, so none was compared."], "values": {"formation_energy_eV_per_atom": 0.001, "energy_above_hull_meV_per_atom": 27, "cohesive_energy_eV_per_atom": 5.58, "band_gap_eV": 0.0, "states_at_fermi_level_per_eV_per_atom": 0.5, "unenhanced_sommerfeld_coefficient_mJ_per_K2_per_mol_of_atoms": 1.17, "density_g_per_cm3": 9.63, "volume_Å3_per_atom": 15.96, "magnetic_order": "none", "dimensions_of_bonding": 3, "is_polar": false, "nearest_neighbours_Å": {"Mo–Mo": 2.68, "Nb–Mo": 2.75, "Sc–Mo": 2.75}, "neighbours": {"Sc": "12 Mo (4 at 2.75, 4 at 2.81 and 4 at 3.18 Å) and 2 Nb at 3.17 Å", "Nb": "12 Mo (4 at 2.75, 4 at 2.80 and 4 at 3.19 Å) and 2 Sc at 3.17 Å", "Mo1, Mo2 and Mo4": "14 Mo (8 at 2.68 to 2.75 and 6 at 3.12 to 3.17 Å)", "Mo3": "2 Sc at 2.75 Å, 2 Nb at 2.75 Å and 10 Mo (4 at 2.76, 2 at 3.17 and 4 at 3.23 Å)", "Mo5": "12 Mo (8 at 2.74 to 2.76 and 4 at 3.16 to 3.17 Å), 1 Sc at 3.18 Å and 1 Nb at 3.19 Å", "Mo6": "12 Mo (6 at 2.68 to 2.75 and 6 at 3.12 to 3.23 Å), 1 Nb at 2.80 Å and 1 Sc at 2.81 Å"}, "lowest_mixture_of_other_formulas": [{"formula": "NbMo15", "space_group": "Pm-3m", "share_of_atoms": 0.875, "formation_energy_eV_per_atom": -0.026, "structure_is_by_analogy": true}, {"formula": "NbMo7", "space_group": "P4/mmm", "share_of_atoms": 0.062, "formation_energy_eV_per_atom": -0.048, "structure_is_from": "OQMD"}, {"formula": "Sc", "share_of_atoms": 0.062}], "energy_above_that_mixture_meV_per_atom": 27}, "structure": {"cell": {"a": 6.335, "b": 8.984, "c": 8.972}, "sites": [["Sc", "2a", 0, 0, 0], ["Nb", "2b", 0.5, 0, 0], ["Mo", "2c", 0.5, 0, 0.5], ["Mo", "2d", 0, 0, 0.5], ["Mo", "4e", 0.25, 0.25, 0], ["Mo", "4f", 0.25, 0.25, 0.5], ["Mo", "8n", 0, 0.2489, 0.2513], ["Mo", "8o", 0.2517, 0, 0.2584]], "relaxed_in": "r²SCAN", "before_relaxation": {"source": "a calculated one from the Alexandria database", "space_group": "Cmmm", "cell": {"a": 6.352, "b": 9.02, "c": 9.011}, "sites": [["Sc", "2a", 0, 0, 0], ["Nb", "2b", 0.5, 0, 0], ["Mo", "2c", 0.5, 0, 0.5], ["Mo", "2d", 0, 0, 0.5], ["Mo", "4e", 0.25, 0.25, 0], ["Mo", "4f", 0.25, 0.25, 0.5], ["Mo", "8n", 0, 0.2492, 0.2512], ["Mo", "8o", 0.2514, 0, 0.2575]]}}, "notes_on_the_results": {"notes": ["The formation energy is relative to hcp Sc (ferromagnetic in r²SCAN, unlike the real metal; the moments lower that metal by about 40 meV per Sc atom), bcc Nb and bcc Mo.", "No lower state came from starting with parallel spins."]}, "run_times": {"relaxation_and_ground_state": ["The learned potential PET-MAD, first guess at the structure, which DFT may not use (16 atoms): 13 s on 4 vCPUs (AMD EPYC).", "r²SCAN single point, 2 runs (16 atoms): 11 s (144 k-points, light settings) and 23 s (32 k-points, spin-polarised) on 4 vCPUs (AMD EPYC).", "r²SCAN single point, 3 runs (16 atoms): from 8 s (144 k-points, spin-polarised, light settings) to 24 s (864 k-points) on 16 vCPUs (AMD EPYC), summing to 43 s.", "r²SCAN relaxation, 2 runs (16 atoms): 11 s (144 k-points, 6 steps) and 42 s (864 k-points, 4 steps) on 16 vCPUs (AMD EPYC).", "r²SCAN single point with band energies (16 atoms, 180 k-points, bands at 154 k-points): 21 s on 16 vCPUs (AMD EPYC).", "Together these used 34 vCPU-minutes."]}}